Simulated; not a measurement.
{"formula": "BaRu4Sb12", "space_group": "Im-3", "property": "surface energy and work function", "of": {"face": "(2 1 1)", "terminations": ["Sb, with Sb at 0.48 Å and BaRu2 at 0.58 Å beneath it as cut", "Sb, with Sb at 0.58 Å and Sb at 1.09 Å beneath it as cut"]}, "method": {"name": "r²SCAN on a slab", "program": "dft", "known_error": "In our r²SCAN tests, work functions were 0.2 eV too low on average and up to 0.7 (37 faces of 16 crystals), and five elements' mean surface energies within 21% of measurement; compounds' are untested."}, "notes": ["The surface stress is rough: in our test on one face of a metal, it went from 0.8 to 1.9 N/m with the mesh and the thickness.", "The cut parts a slightly buckled plane of atoms, and a face that ends in the whole plane can have very different values.", "The slab's two sides differ, so its energy and stress are their means, and any pair of numbers is in the order of the terminations.", "The slab is bare and stoichiometric. A learned potential (PET-OMat) chose its cut and starting positions, from which r²SCAN relaxed it, with its middle held. A reconstruction may have been missed, and no other thickness was tried.", "The values leave out spin–orbit coupling."], "structure": {"cell": {"a": 9.378}, "sites": [["Ba", "2a", 0, 0, 0], ["Ru", "8c", 0.25, 0.25, 0.25], ["Sb", "24g", 0, 0.1596, 0.3444]], "relaxed_in": "r²SCAN", "starting_structure": "a calculated one from the Materials Project", "slab": {"atoms": 51, "thickness_A": 11.5, "surface_cell": {"a": 8.12, "b": 13.26, "gamma": 90.0}}}, "values": {"mean_surface_energy_J_per_m2": 1.09, "work_function_eV": [4.01, 4.6], "mean_tensile_surface_stress_averaged_over_directions_N_per_m": 0.4, "outer_atoms_move_out_from_slab_middle_A": [{"Sb": -0.12}, {"Sb": 0.01}]}, "ground_state": {"method": "r²SCAN", "program": "dft", "energy_above_hull_meV_per_atom": 0, "magnetic_order": "none"}, "notes_on_the_results": {"notes": ["The cut breaks 7.4 Ru–Sb (2.65 Å), 5.6 Ba–Sb (3.56 Å) and 3.7 Sb–Sb (2.92 to 2.99 Å) bonds per nm², for the two new faces together.", "Another cut of this face gives 1.11 J/m², as the mean of its two sides.", "The remaining notes are on the crystal's structure and ground state.", "The ground state's Fermi level lies about 1.1 eV below a gap of about 0.5 eV, with 2 holes between them for every 17 atoms."]}, "run_times": {"this_property": ["The learned potential PET-OMat, first guess at the structure, which DFT may not use (17 atoms): 8 s on 4 vCPUs (AMD EPYC).", "The learned potential PET-OMat, screening and relaxations of candidate slabs, 3 runs (at most 112 atoms): from 76 s (1 face) to 2.8 min (8 faces) on 16 vCPUs, summing to 5.9 min.", "r²SCAN relaxation in a fixed cell, 5 runs (cell with vacuum): from 49 s (34 atoms, 25 k-points, 6 steps) to 8.9 min (68 atoms, 15 k-points, 6 steps) on 16 vCPUs, summing to 21 min.", "r²SCAN single point, 9 runs: from 90 s (17 atoms, 504 k-points) to 8.7 min (68 atoms, 28 k-points, cell with vacuum) on 16 vCPUs (Intel Xeon), summing to 35 min.", "Together these used 16 vCPU-hours.", "These runs were for 5 cuts of its faces together."]}}